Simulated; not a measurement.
{"formula": "SrSe", "space_group": "Fm-3m", "property": "relaxed structure and ground state", "method": {"name": "r²SCAN+rVV10", "program": "dft", "in_general": "The crystal is relaxed with density functional theory in a plane-wave PAW code, using r²SCAN+rVV10, with spin. That is r²SCAN, a meta-GGA functional, with the nonlocal rVV10 term for dispersion forces. DFT starts from a learned potential's guess (PET-MAD or PET-OMat) where that lies near the starting structure, and from the starting structure too where the guess goes far. A few collinear magnetic orders are tried wherever a moment survives, and the relaxation keeps the starting symmetry unless such an order lowers it. All this is at 0 K, for perfectly ordered crystals, without zero-point energy, spin–orbit coupling or a Hubbard U."}, "structure": {"cell": {"a": 6.242}, "sites": [["Sr", "4a", 0, 0, 0], ["Se", "4b", 0.5, 0.5, 0.5]], "relaxed_in": "r²SCAN+rVV10", "starting_structure": "a measured one from the Crystallography Open Database", "before_relaxation": {"space_group": "Fm-3m", "cell": {"a": 6.23}, "sites": [["Sr", "4a", 0, 0, 0], ["Se", "4b", 0.5, 0.5, 0.5]]}}, "values": {"volume_Å3_per_atom": 30.41, "density_g_per_cm3": 4.55, "formation_energy_eV_per_atom": -2.388, "cohesive_energy_eV_per_atom": 4.71, "band_gap_eV": 2.59, "least_direct_gap_eV": 3.18, "magnetic_order": "none"}, "measured": ["Measured at an unlisted temperature: a = 6.230 Å (Wyckoff, Crystal Structures, volume 1, 1963; COD 9008729). The relaxed volume is 0.6% larger."], "notes_on_the_results": {"notes": ["Relaxed SrSe: space group Fm-3m, 2 atoms in the primitive cell, 30.41 Å³ per atom, 4.55 g/cm³", "Neighbours: Sr has 6 Se at 3.12 Å [SrSe₆ octahedron]. Se has 6 Sr at 3.12 Å.", "Formation energy: −2.388 eV per atom, from fcc Sr (space group Fm-3m, ferromagnetic in r²SCAN+rVV10, unlike the real metal; the moments lower it by about 8 meV per atom) and trigonal Se (space group P3_121).", "Magnetism: no moments survive from a start with parallel spins.", "Band gap (r²SCAN+rVV10): 2.59 eV, indirect, from Γ to X. The least direct gap is 3.18 eV, at X."]}, "run_times": {"this_calculation": ["r²SCAN+rVV10 single point, 2 runs (2 atoms): 3 s (9×9×9 k-mesh) and 5 s (5×5×5 k-mesh, spin-polarised) on 4 vCPUs (Intel Xeon).", "r²SCAN+rVV10 relaxation (2 atoms, 5×5×5 k-mesh, 4 steps): 12 s on 4 vCPUs (Intel Xeon).", "r²SCAN+rVV10 single point with band energies, 2 runs (2 atoms, 5×5×5 k-mesh): 2 s (bands at 46 k-points) and 2 s (bands at 6 k-points) on 4 vCPUs (Intel Xeon).", "Together these used 96 vCPU-seconds."]}}